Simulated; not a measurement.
{"formula": "CaNi7O12", "space_group": "Im-3", "property": "optical response and colour of a metal", "method": {"name": "r²SCAN+U (U = 2.4 eV on Ni)", "program": "dft", "known_error": "In our tests on 21 metals, its reflectance near 633 nm missed the measured one by 4 percentage points in the median, but by 19 to 28 in copper, TiN and AuAl₂, and in an earlier test by 38 in VN."}, "notes": ["The spectrum is that of independent particles, without local fields or spin–orbit coupling. The free electrons' damping isn't calculated, but taken as 0.1 eV. The transitions between bands are smeared by 0.1 eV, and their lifetimes, which would smooth peaks and dips, are left out.", "A reflectance is a flat surface's at normal incidence, and the colour is that of its mirror reflection in daylight. They and ε are means over polarisations. The film is free-standing and has that mean ε, and the sunlight is AM1.5G. The sphere is far smaller than the wavelength, and a value for a range is a mean over photon energy. The dip is the lowest clear local minimum from 390 to 750 nm, and its place is only rough.", "These are the figures of the magnetic order that is given, and can change much with that order. The plasma energy and colour can be far off if the moments are false.", "The lowest plasmon is taken as the first energy at which ε₁ rises through zero with an ε₂ under 2, or under 5 if that zero is sharp.", "The remaining notes are on the crystal's structure and ground state.", "r²SCAN+U can choose the wrong magnetic order, or give one to a crystal that really has none."], "caution": "The crystal's structure or ground state is in some doubt; see the notes after the results.", "structure": {"cell": {"a": 7.161}, "sites": [["Ca", "2a", 0, 0, 0], ["Ni", "6b", 0, 0.5, 0.5], ["Ni", "8c", 0.25, 0.25, 0.25], ["O", "24g", 0, 0.1789, 0.3116]], "relaxed_in": "r²SCAN+U (U = 2.4 eV on Ni)", "starting_structure": "a calculated one from the Open Quantum Materials Database"}, "values": {"unscreened_plasma_energy_of_free_electrons_eV": 2.79, "lowest_plasmon_eV": null, "interband_onset_eV": null, "reflectance_percent": {"450 nm": 36, "550 nm": 27, "633 nm": 36, "650 nm": 37}, "permittivity_at_633_nm": {"ε1": 0.9, "ε2": 7.8}, "dip_in_reflectance": {"wavelength_nm": 560, "reflectance_percent": 26}, "interband_ε2": {"0.5 eV": 16, "0.75 eV": 14, "1 eV": 15, "1.25 eV": 11, "1.5 eV": 8.2, "2 eV": 7.0, "3 eV": 7.9, "5 eV": 6.0}, "colour_CIELAB": {"L*": 60, "a*": 11, "b*": -9, "C*": 15}, "sunlight_absorbed_by_an_opaque_piece_percent": 61, "daylight_through_a_10_nm_film_percent": 55, "absorption_of_a_small_sphere_in_water_um2_per_um3": {"400 to 700 nm": 20, "700 to 1350 nm": 11}, "mean_interband_ε2_from_800_to_2500_nm": 13}, "ground_state": {"method": "r²SCAN+U", "program": "dft", "energy_above_hull_meV_per_atom": 72, "magnetic_order": "ferromagnetic"}, "notes_on_the_results": {"notes": ["The mean ε₁ first rises through zero at 0.80 eV, but with an ε₂ of 16 that is too damped to count as a plasmon. The mean ε has no plasmon up to 24 eV.", "Up to 8 eV, the mean ε₂ of the transitions between bands has local peaks of 9.6 at 2.8 eV and 6.1 at 4.9 eV. It is already over 1 at 0.3 eV, the lowest energy that is looked at, so no onset is given.", "Between 0.5 and 5 eV, a small sphere of it in water absorbs with its most prominent peak at 2.04 eV, where its cross-section for each volume is 22 μm² per μm³ and ε is 1.2 + 6.5i. By 5 eV that cross-section has risen further, to 66. The sphere's plasmon needs ε₁ near −3.5 and a small ε₂.", "The remaining notes are on the crystal's structure and ground state.", "The Ni ions lie on a symmetry axis and, by a rough count from the net moment, may have their d level partly filled, and no run started from a Jahn–Teller distortion that alternates from ion to ion. So r²SCAN+U could have missed a gap that needs such a distortion, or an order of the orbitals or charges.", "The crystal comes out as a metal with its U, which suits insulators: a U favours moments, and an order of charges or orbitals that would open a gap can be missed."]}, "run_times": {"this_property": ["r²SCAN+U single point with independent-particle optics (20 atoms, 8×8×8 k-mesh, 104 empty bands, spin-polarised): 17 min on 16 vCPUs (AMD EPYC)."]}}